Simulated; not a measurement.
{"formula": "KNaCuF6", "space_group": "P312", "property": "relaxed structure and formation energy", "method": {"name": "r²SCAN", "program": "dft", "known_error": "On oxides and halides in our tests, it missed measured formation enthalpies by 0.07 eV per atom and volumes by 1% on average. Its competing phases and elements may have used any of our builds. Put on one zero, their energies agreed within 0.13 meV per atom in nine of ten, but about one magnetic run in fifty ended in another state."}, "notes": ["A learned potential took the relaxation's first steps, and DFT finished it. No distortion of lower symmetry was looked for, except any that an order of spins or orbitals brings, so the crystal may be unstable against one.", "The hull is built from a list of measured and predicted phases of these elements, in the same method. Most of those were relaxed by a learned potential and then loosely by DFT, which in a few left the potential's cell as it was.", "In our tests the cohesive energies of 22 transition metals missed by 0.4 eV per atom on average, and a compound carries its elements' errors in proportion.", "The formation energy is relative to bcc K, bcc Na, fcc Cu and F₂ molecules.", "Our list of phases has no other structure of this formula, so none was compared.", "r²SCAN can choose the wrong magnetic order, or give one to a crystal that really has none."], "caution": "Some of these results are doubtful; see the notes after them.", "values": {"formation_energy_eV_per_atom": -2.131, "energy_above_hull_meV_per_atom": 39, "cohesive_energy_eV_per_atom": 3.36, "band_gap_eV": 0.39, "gap_is_direct": false, "least_direct_gap_eV": 0.42, "density_g_per_cm3": 2.77, "volume_Å3_per_atom": 15.94, "magnetic_order": "ferromagnetic", "kind_of_order_is_decided_in_this_method": false, "net_moment_μB_per_formula_unit": 1.0, "dimensions_of_bonding": 3, "is_polar": false, "nearest_neighbours_Å": {"Cu–F": 1.82, "Na–F": 2.27, "K–F": 2.65}, "neighbours": {"K": "6 F at 2.65 Å [KF₆ octahedron, angles 85 to 104°]", "Na": "6 F at 2.27 Å", "Cu": "6 F at 1.82 Å [CuF₆ octahedron]", "F": "1 Cu at 1.82 Å, 1 Na at 2.27 Å and 1 K at 2.65 Å"}, "shortest_distances_of_other_pairs_Å": {"Na–Cu": 3.19}, "lowest_mixture_of_other_formulas": [{"formula": "K2CuF6", "space_group": "I4/mmm", "share_of_atoms": 0.5, "formation_energy_eV_per_atom": -2.211, "structure_is_by_analogy": true}, {"formula": "Na3CuF6", "space_group": "P2_1/c", "share_of_atoms": 0.278, "formation_energy_eV_per_atom": -2.532, "structure_is_from": "the Materials Project"}, {"formula": "NaCuF4", "space_group": "Cmc2_1", "share_of_atoms": 0.167, "formation_energy_eV_per_atom": -2.153, "structure_is_from": "our own calculations"}, {"formula": "F2", "space_group": "C2/c", "share_of_atoms": 0.056, "formation_energy_eV_per_atom": -0.048, "structure_is_from": "the Materials Project"}], "energy_above_that_mixture_meV_per_atom": 39}, "structure": {"cell": {"a": 5.526, "c": 5.425}, "sites": [["K", "1a", 0, 0, 0], ["Na", "1d", "1/3", "2/3", 0.5], ["Cu", "1f", "2/3", "1/3", 0.5], ["F", "6l", 0.4001, 0.0595, 0.6926]], "relaxed_in": "r²SCAN", "before_relaxation": {"source": "a calculated one from the Alexandria database", "space_group": "P312", "cell": {"a": 5.644, "c": 5.396}, "sites": [["K", "1a", 0, 0, 0], ["Na", "1d", "1/3", "2/3", 0.5], ["Cu", "1f", "2/3", "1/3", 0.5], ["F", "6l", 0.4008, 0.0585, 0.697]]}}, "notes_on_the_results": {"notes": ["The lowest orders that were compared lie within 1 meV per magnetic atom of each other, so in this method the crystal would order only below about 10 K, if at all, unless other pairs of spins couple more strongly.", "Through its 6 F, Na shares edges with 3 Cu. Through its 6 F, Cu shares edges with 3 Na. That count leaves out K.", "The magnetic order is undecided, since the lowest states are too close to rank with confidence.", "A distortion to a lower symmetry strains the crystal by up to 2.8% and shifts atoms by up to 0.08 Å, which is averaged out in the structure that is given. Before that averaging, Cu has 6 F (2 at 1.75 and 4 at 1.86 Å).", "The band gap is indirect, from Γ to a point near k = (0.44, −0.22, 0.36). Both edges of the gap belong to the majority spin. The least direct gap within one spin lies at a point near k = (0.37, −0.19, 0.37). Here k is in the reciprocal axes of the conventional cell.", "Without a U, the gap in r²SCAN of a compound with moments on an open d shell can be several times too narrow."]}, "run_times": {"relaxation_and_ground_state": ["The learned potential PET-MAD, first guess at the structure, which DFT may not use (9 atoms): 15 s on 4 vCPUs (Intel Xeon).", "r²SCAN single point, 14 runs: from 5 s (9 atoms, 150 k-points, light settings) to 27 s (9 atoms, 96 k-points, spin-polarised, light settings) on 4 vCPUs, summing to 3.1 min.", "r²SCAN single point, 7 runs (spin-polarised): from 8 s (18 atoms, 48 k-points, light settings) to 40 s (18 atoms, 147 k-points) on 16 vCPUs (Intel Xeon), summing to 1.9 min.", "r²SCAN relaxation, 2 runs (9 atoms, spin-polarised): 17 s (7×7×7 k-mesh, 5 steps) and 70 s (256 k-points, 11 steps) on 16 vCPUs (Intel Xeon).", "r²SCAN single point with band energies, 2 runs (9 atoms, 300 k-points, spin-polarised): 28 s (bands at 250 k-points) and 30 s (bands at 16 k-points) on 16 vCPUs (Intel Xeon).", "Together these used 82 vCPU-minutes."]}}